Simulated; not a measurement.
{"formula": "Hg2TeSe", "space_group": "P-4m2", "property": "electric field gradients and quadrupole couplings", "method": {"name": "r²SCAN+rVV10", "program": "dft", "known_error": "These runs use's own PAW data, which differ from the ground state's."}, "notes": ["The gradients are for atoms at rest. Vzz is the tensor's principal value of largest size. A coupling is the size of eQVzz/h, for the isotope's tabulated quadrupole moment Q (Stone, IAEA, INDC(NDS)-0833, 2021).", "Spin–orbit coupling is left out, which can move the gradients at and beside Hg and Te. In our tests it moved some heavy elements' by next to nothing, and Bi's in Bi₂Se₃ by over half.", "We haven't compared a gradient at Hg with measurement, so the known error doesn't cover it."], "caution": "Some of these results are doubtful; see the notes after them.", "structure": {"cell": {"a": 4.49, "c": 6.313}, "sites": [["Hg", "2g", 0, 0.5, 0.2657], ["Te", "1a", 0, 0, 0], ["Se", "1c", 0.5, 0.5, 0.5]], "relaxed_in": "r²SCAN+rVV10", "starting_structure": "a calculated one from the Open Quantum Materials Database"}, "values": {"sites": {"Hg": {"Vzz_1e21_V_per_m2": 0.81, "asymmetry": 0.83, "Vzz_axis": "along c", "isotope": "201Hg", "quadrupole_coupling_size_MHz": 7.62, "highest_NQR_line_MHz": 4.22}, "Te": {"Vzz_1e21_V_per_m2": 5.8, "asymmetry": 0.0}, "Se": {"Vzz_1e21_V_per_m2": -4.52, "asymmetry": 0.0}}}, "ground_state": {"method": "r²SCAN+rVV10", "program": "dft", "energy_above_hull_meV_per_atom": 24, "magnetic_order": "none"}, "notes_on_the_results": {"notes": ["At Te and Se, a coarser mesh of k-points may change the gradient by up to a quarter, or by 0.04 × 10²¹ V/m² where it is small.", "Where the asymmetry is near 1, Vzz's sign and axis say little.", "The remaining notes are on the crystal's structure and ground state.", "Another structure of this formula, one from Alexandria in space group I-42d, lies 7 meV per atom below the crystal.", "The ground state's bands, in r²SCAN+rVV10, touch or overlap only slightly, and that functional can close a real gap."]}, "run_times": {"this_property": ["r²SCAN+rVV10 single point with electric field gradients (4 atoms, 7,776 k-points): 3.8 min on 4 vCPUs (Intel Xeon).", "r²SCAN+rVV10 single point with electric field gradients on a coarser k-mesh as a check (4 atoms, 2,916 k-points): 30 s on 4 vCPUs (Intel Xeon).", "Together these used 17 vCPU-minutes."]}}